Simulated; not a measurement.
{"formula": "C16H18", "space_group": "C2/c", "property": "spin–orbit splittings at the band edges", "method": {"name": "r²SCAN with spin–orbit coupling", "program": "dft", "known_error": "In our tests on 11 semiconductors with no atom heavier than tellurium, r²SCAN's split-off energies were typically 5% under the measured ones (in Carrier and Wei, arXiv:cond-mat/0403409), while its gaps are usually too narrow, and its spin splittings have had only one test against measurement (Sakano et al., arXiv:1205.3005)."}, "notes": ["The bands, and so the gap, were made self-consistent with spin–orbit coupling, with no atom moved.", "The crystal has an inversion, which with time reversal keeps every level twofold, so no band's spins are split.", "Coordinates of k are in the reciprocal axes of the conventional cell.", "The remaining notes are on the crystal's structure and ground state.", "In a crystal of molecules, the gap in r²SCAN+rVV10 was typically 35 to 45% narrower than by G₀W₀ in our tests."], "values": {"r²SCAN_gap_without_the_coupling_eV": 4.33, "r²SCAN_gap_with_the_coupling_eV": 4.33, "valence_top_at": "near k = (0.04, 0.63, 0.04)", "conduction_bottom_at": "zone-boundary point k = (1, 0, 0)", "valence_spin_splitting_meV": 0, "valence_spin_splitting_coefficient_α_eV_Å": 0, "conduction_spin_splitting_meV": 0, "conduction_spin_splitting_coefficient_α_eV_Å": 0}, "structure": {"cell": {"a": 10.279, "b": 5.471, "c": 19.202, "beta": 91.58}, "sites": [["C", "8f", 0.111, 0.249, 0.4998], ["C", "8f", 0.1351, 0.0181, 0.8859], ["C", "8f", 0.1447, 0.4837, 0.1138], ["C", "8f", 0.1663, 0.1435, 0.3217], ["C", "8f", 0.1796, 0.1233, 0.4497], ["C", "8f", 0.1838, 0.3757, 0.5501], ["C", "8f", 0.1826, 0.3554, 0.6781], ["C", "8f", 0.2455, 0.2089, 0.8819], ["H", "8f", 0.0054, 0.2483, 0.4997], ["H", "8f", 0.0356, 0.0861, 0.8862], ["H", "8f", 0.0448, 0.4174, 0.1132], ["H", "8f", 0.1253, 0.0609, 0.2741], ["H", "8f", 0.1253, 0.3266, 0.3262], ["H", "8f", 0.1421, 0.1717, 0.6735], ["H", "8f", 0.1457, 0.4381, 0.7254], ["H", "8f", 0.2435, 0.3087, 0.8326], ["H", "8f", 0.2478, 0.337, 0.9256]], "relaxed_in": "r²SCAN+rVV10", "starting_structure": "a measured one from the Crystallography Open Database"}, "ground_state": {"method": "r²SCAN+rVV10", "program": "dft", "energy_above_hull_meV_per_atom": 120, "magnetic_order": "none"}, "notes_on_the_results": {"notes": ["Without the coupling, neither edge is a threefold level that lies clear of the other bands, so no split-off energy is given.", "The remaining notes are on the crystal's structure and ground state.", "Its volume ends 5% smaller than in the measured structure from which it began. The calculation leaves out thermal and zero-point expansion."]}, "run_times": {"this_property": ["r²SCAN single point, 2 runs (68 atoms): 8 s (80 k-points) and 10 s (25 k-points) on 16 vCPUs.", "r²SCAN single point with band energies, 2 runs (68 atoms, 25 k-points): 15 s (bands at 14 k-points) and 22 s (bands at 49 k-points) on 16 vCPUs (Intel Xeon).", "r²SCAN+SOC single point with band energies (68 atoms, 25 k-points, with a search for the band edges over many further k-points): 30 s on 16 vCPUs (Intel Xeon).", "Together these used 23 vCPU-minutes."]}}